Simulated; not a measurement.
{"fragment": "SiH4", "formula": "SiH4", "covered_by": "hfac*, 2 in the cell, or 1.3 a nm²", "abbreviations": {"hfac": "hexafluoroacetylacetonate, C5HO2F6"}, "face": "Ru(0001)", "about": "Part of a network of reactions for the thermal atomic layer deposition of Ru on itself. The slab was cut from the crystal at rev-vdW-DF2's lattice (a = 2.711, c = 4.276 Å), and is 6.4 Å thick, with its lowest 50% of atoms held. In rev-vdW-DF2's tests of this slab with Cl, CO and an adatom, a finer k-mesh than the energies' moved an energy of adsorption by up to 0.01 eV (0.5%), a wider cell (where the site was the same) by 0.01 eV (0.6%), and more held layers by 0.07 eV (3.3%), where the percentages are of those energies' mean size.", "method": "Plane-wave PAW DFT in our DFT code. rev-vdW-DF2 made the structures and vibrations, from starts that learned potentials proposed, and r²SCAN+rVV10, optB88-vdW and RPBE are single points on those structures. optB88-vdW is close kin to rev-vdW-DF2, so their agreement shows little. RPBE has no dispersion, so it binds large fragments too weakly, to the slab and to each other. A star marks what is adsorbed. Energies are electronic, with no zero-point energy unless they say so. PET-MAD ran with D3 dispersion. The slab is Ru100, with its lowest 50 atoms held, in a cell of 1.59 nm² by 27.5 Å, with a dipole correction. Its k-mesh is 2×2 shifted for structures and 3×3 shifted for energies, which are extrapolated from a Gaussian smearing of 0.2 eV. Each energy had a search for lower electronic states. rev-vdW-DF2's also tested for a magnet, and the other methods have spin only where it found one. In a bond or a structure the slab's atoms are marked (s) and the layer's (l), and z is from the slab's highest atom under the layer alone. Atoms count as bonded within 1.22 times the sum of their covalent radii plus 0.1 Å, and hollows of different stacking aren't told apart. The layer's copies are spectators, and whatever the equation names is added to them. Every structure has that same count, which stay whole on the slab but are arranged anew, and its energy is taken against the layer alone, as its own search arranged it, which needn't be the lowest way. What is added can squeeze the spectators into the rest of a small cell, which can cost more than on a wide face at this coverage. Only a metal atom that is added, bare or in a complex, may bond to spectators, and not if one of its ligands is their like. Any other bond to one counts as another species, and so as another step. Whether such a layer would form, or last at a process's temperature, isn't tested here.", "the_layer_alone_in_rev-vdW-DF2": {"copies_by_their_bonds": {"C to 1 Ru (×2); C to 2 Ru; O to 2 Ru (×2)": 2}}, "known_errors": ["Against 9 binding energies of H, O and small molecules on Ru, Rh and Ir, derived from measurements, the mean absolute error was 0.33 eV (29% of the mean size) in rev-vdW-DF2, 0.49 (43%) in r²SCAN+rVV10, 0.33 (29%) in optB88-vdW and 0.29 (25%) in RPBE. In rev-vdW-DF2, all of them were too strong. RPBE's error is mostly that of NH₃ and two alkanes, which it binds too weakly or not at all. In rev-vdW-DF2, 7 differences between them of over 0.2 eV (0.61 on average) were 25% off, and 100% had the right sign. So rev-vdW-DF2 missed our pass mark (0.2 eV and 25%, with differences under 50% off and 85% right in sign). Trends between faces are barely tested. No measured case had a halogen, a precursor or a large ligand, or was on Mo or a compound.", "That check is of clean faces. Among spectators only two values were checked, water's binding among O on Ru and CO's barrier to burning among O on Rh (with 0.44 of a layer, against the measured 0.5), and the mean absolute error was 0.18 eV (20% of the mean size) in rev-vdW-DF2, 0.33 (37%) in r²SCAN+rVV10, 0.18 (21%) in optB88-vdW and 0.27 (30%) in RPBE. These are too few for a pass.", "A lower arrangement may exist. A fragment that is no step's reactant has seldom had such a start.", "Of 161 random states and tops on covered faces, a search twice as long from another seed found one lower by over 0.1 eV for 29 (18%), by 1.12 eV at most, and only a higher one for 25. It found one for 1 of the 2 that had none.", "In 14 random cases with no spin in the narrower cells, VASP's r²SCAN+rVV10 gave the saddles' heights over their two ends within 0.008 eV of this program's on average (1.0% of their mean size), and 0.04 eV at worst."], "search": "The learned potential PET-MAD relaxed 56 starts, and then 32 changes to the lowest. The starts brought the free molecule down onto the layer or into a hole in it, so a lower form may lie behind a barrier. Some were set aside, as it broke up (40 starts). Another learned potential relaxed the lowest again. DFT relaxed 5 of the proposed structures.", "outcome": "No minimum was found in which it and the layer both stay whole, with no bond between them that would count as another species. In rev-vdW-DF2 the lowest of the starts that broke gave SiH2* + 2 H*.", "run_times": ["a search for a fragment's layers with the learned potential PET-MAD (212 atoms): 6,185 s on 16 vCPUs (AMD EPYC).", "anneals by molecular dynamics, and relaxations with a learned potential, and not DFT (128 atoms): 89 s on one shared H100.", "relaxations with a learned potential, and not DFT, 2 runs (128 to 133 atoms): 1 to 2 s each on one shared H100.", "rev-vdW-DF2 relaxation of a slab in our DFT code, 13 runs (128 to 133 atoms): 179 to 3,183 s each on 16 vCPUs (AMD EPYC, Intel Xeon).", "a run of our DFT code that needed more memory, 2 runs (128 to 133 atoms): 363 to 743 s each on 16 vCPUs (AMD EPYC).", "rev-vdW-DF2 single point on a slab in our DFT code, with a search for lower electronic states, 2 runs (128 to 133 atoms): 447 to 627 s each on 32 vCPUs (AMD EPYC, Intel Xeon).", "a search for a fragment's poses with the learned potential PET-MAD (105 atoms): 197 s on 16 vCPUs (AMD EPYC).", "a search for a fragment's poses among spectators with the learned potential PET-MAD (133 atoms): 1,264 s on 16 vCPUs (Intel Xeon).", "rev-vdW-DF2 single point on a slab in our DFT code, with a search for lower electronic states, 3 runs (128 atoms): 69 to 893 s each on 16 vCPUs (AMD EPYC).", "r²SCAN+rVV10 single point on a slab in our DFT code, with a search for lower electronic states, 3 runs (128 to 133 atoms): 574 to 1,140 s each on 16 vCPUs (Intel Xeon).", "optB88-vdW single point on a slab in our DFT code, with a search for lower electronic states, 3 runs (128 to 133 atoms): 141 to 313 s each on 16 vCPUs (AMD EPYC, Intel Xeon).", "RPBE single point on a slab in our DFT code, with a search for lower electronic states, 3 runs (128 to 133 atoms): 110 to 292 s each on 16 vCPUs (AMD EPYC, Intel Xeon).", "rev-vdW-DF2 relaxation with a molecule's height held in our DFT code, with the learned potential PET-MAD choosing the steps, 2 runs (133 atoms): 238 to 296 s each on 16 vCPUs (Intel Xeon)."]}